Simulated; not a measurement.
{"formula": "Sb2Te2Se", "space_group": "R-3m", "property": "self-trapping of a carrier as a small polaron", "of": {"carrier": "electron"}, "method": {"name": "r²SCAN+rVV10 supercell at one k-point, searched from several distortions in PBEsol, with the carrier's self-interaction avoided by taking its energy from an orbital of the distorted, neutral cell and its forces from a run with a twentieth of it", "program": "VASP 6.6.1, with our DFT code for the permittivities", "known_error": "In 34 cases in oxides and halides, of which only three were free holes, it agreed with measurement on whether a carrier traps itself."}, "notes": ["A starting distortion around a single atom was calculated for Sb, and for no other element.", "The values leave out spin–orbit coupling.", "The remaining notes are on the crystal's structure and ground state.", "The ground state's two gaps alone don't show whether spin–orbit coupling has inverted the bands.", "Without spin–orbit coupling, a narrow gap in r²SCAN+rVV10 of a compound of Sb, Te, Hg or Tl can be too wide as well as too narrow.", "With spin–orbit coupling a gap in r²SCAN+rVV10 is usually too narrow, unless the bands are inverted, so it needn't be nearer the real one than the gap without."], "caution": "The crystal's structure or ground state is in some doubt; see the notes after the results.", "values": {"trapping_energy_eV": 0.0}, "structure": {"cell": {"a": 4.199, "c": 30.499}, "sites": [["Sb", "6c", 0, 0, 0.3919], ["Te", "6c", 0, 0, 0.218], ["Se", "3a", 0, 0, 0]], "relaxed_in": "r²SCAN+rVV10", "starting_structure": "a measured one from the Crystallography Open Database"}, "ground_state": {"method": "r²SCAN+rVV10", "program": "our DFT code", "energy_above_hull_meV_per_atom": 0, "magnetic_order": "none"}, "notes_on_the_results": {"notes": ["The supercell has 50 atoms, and its images lie 11.1 Å apart. In that cell, at one mean-value k-point, away from Γ, VASP relaxed three starting distortions with PBEsol, in which none bound the electron, and then the likeliest of them with r²SCAN+rVV10. In r²SCAN+rVV10, at that k-point, the undistorted cell's lowest empty orbital is 58% on Sb, 34% on Te and 8% on Se, counting only what lies within spheres about the atoms, which would miss much of it if it is s-like.", "No self-trapped electron was found. From the likeliest starting structure it spread too far to count as localised in both functionals, even when the forces that it exerts on the atoms were artificially increased. So the trapping energy is given as 0. A large polaron, wider than the cell, isn't ruled out.", "The remaining notes are on the crystal's structure and ground state.", "Learned potentials relaxed some other structures of this formula and put them higher, and DFT didn't calculate them, so one may still be lower."]}, "run_times": {"this_property": ["Our DFT code, r²SCAN single point, 2 runs (5 atoms): 6 s (100 k-points) and 8 s (338 k-points) on 4 vCPUs (AMD EPYC).", "Our DFT code, r²SCAN single point with band energies, 3 runs (5 atoms, 169 k-points): from 4 s (bands at 3 k-points) to 10 s (bands at 88 k-points) on 4 vCPUs (AMD EPYC), summing to 19 s.", "Our DFT code, r²SCAN DFPT permittivity and Born charges with their ground state (5 atoms, 64 k-points): 3.5 min on 4 vCPUs (AMD EPYC).", "Our DFT code, r²SCAN DFPT Γ-point phonons with their ground state (5 atoms, 64 k-points): 4.2 min on 4 vCPUs (AMD EPYC)."]}}